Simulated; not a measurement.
{"formula": "Ca2Co", "space_group": "Pnma", "property": "altermagnetism and spin splitting", "method": {"name": "r²SCAN+rVV10", "program": "dft", "known_error": "Its classing of a given order agreed with a second analysis for all 137 antiferromagnets in our tests, so it is as sure as the calculated order and structure."}, "notes": ["The remaining notes are on the crystal's structure and ground state.", "r²SCAN puts the magnetic metals Cr, Fe and Co too low in energy beside many of their compounds, so one that has been made can seem unstable, most of all where that element is among its competing phases.", "r²SCAN+rVV10 can give a metal moments that are too large, or that the real one lacks, and can choose the wrong order."], "caution": "Some of these results are doubtful; see the notes after them.", "values": {"is_altermagnet": false, "largest_spin_moment_within_a_sphere_μB": 1.72, "best_other_order_less_best_altermagnet_meV_per_magnetic_atom": -2.5}, "structure": {"cell": {"a": 6.046, "b": 3.986, "c": 14.93}, "sites": [["Ca", "4c", 0.1231, 0.25, 0.1641], ["Ca", "4c", 0.3691, 0.25, 0.9118], ["Co", "4c", 0.4212, 0.25, 0.5115]], "relaxed_in": "r²SCAN+rVV10", "starting_structure": "a calculated one from the Open Quantum Materials Database"}, "ground_state": {"method": "r²SCAN+rVV10", "program": "dft", "energy_above_hull_meV_per_atom": 131, "magnetic_order": "antiferromagnetic"}, "notes_on_the_results": {"notes": ["In the calculated order, spins are parallel out to 3.99 Å, and opposed in all of the Co–Co pairs at 5.48 Å and in all at 6.05 Å. The real crystal's pattern can be another.", "It isn't an altermagnet, since a translation takes one spin's atoms to the other's, which makes the two spins' bands the same at every k-point. Of the orders that were searched, the best altermagnet lies within 4 meV per Co of it, which is too close to rank. That compares the best order of each sort on the structure and k-points of the search's rougher runs, and so leaves out what each gains by relaxing. The two oppose about the same shares of the near pairs of spins, so a list of orders by those shares may show them as one.", "The remaining notes are on the crystal's structure and ground state.", "In its magnetic order, a distortion shifts atoms by up to 0.01 Å, which is averaged out in the structure that is given."]}}